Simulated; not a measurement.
{"material": "amorphous Al₉₅Ta₅ oxide", "nominal_atomic_percent": {"Al": 37.25, "O": 60.78, "Ta": 1.96}, "how_its_cells_were_made": "The learned potential PET-MAD-S 1.6 cooled 6 melts of about 102 atoms (starting temperature 3200 to 3500 K) at 69 to 78 K/ps, with its pressure corrected to DFT's, to 45% of their starting temperature, and then to 300 K in a few ps. VASP, in r²SCAN+rVV10 without spin, then relaxed each glass's atoms and volume at 0 K. Springs kept the hot anions from pairing. So fast a quench leaves more disorder than a real glass has, and the composition may really crystallise or unmix.", "cell": "Number 5 of 6. One cell's values scatter about the glass's.", "atoms_in_the_cell": {"Al": 38, "O": 62, "Ta": 2}, "structure": {"method": "A learned potential's quench, last relaxed in r²SCAN+rVV10 by our DFT code.", "cubic_cell_side_angstrom": 10.394, "positions_angstrom": {"Al": [[6.88, 3.07, 3.66], [7.74, 2.16, 6.83], [1.24, 3.33, 3.81], [10.02, 7.21, 8.27], [3.21, 5.86, 4.91], [9.35, 5.2, 3.27], [0.84, 1.41, 6.49], [0.53, 6.09, 5.2], [7.93, 9.06, 2.97], [0.9, 9.92, 1.32], [8.69, 9.37, 10.17], [1.89, 6.78, 0.27], [6.24, 0.16, 8.71], [6.18, 0.58, 1.12], [3.76, 4.01, 9.07], [4.87, 9.8, 3.25], [0.07, 4.11, 0.16], [5.84, 3.98, 0.85], [1.25, 7.85, 3.26], [7.08, 6.09, 2.5], [5.04, 5.21, 6.7], [8.17, 4.87, 8.69], [2.73, 4.04, 1.35], [0.33, 0.3, 3.95], [6.1, 7.47, 4.96], [3.91, 9.34, 0.62], [9.71, 7.13, 1.04], [1.36, 9.6, 9.09], [3.24, 0.67, 7.65], [7.8, 4.68, 5.67], [4.32, 6.65, 2.2], [7.69, 2.29, 10.08], [1.0, 4.75, 7.88], [9.44, 2.24, 2.04], [3.03, 2.99, 6.53], [5.54, 0.15, 5.72], [7.16, 7.82, 7.74], [4.22, 2.04, 3.0]], "O": [[4.87, 1.03, 4.32], [8.23, 6.46, 7.95], [0.61, 1.96, 4.64], [3.58, 7.54, 10.26], [7.79, 0.48, 0.26], [3.63, 2.52, 8.15], [6.52, 9.97, 2.55], [7.22, 0.54, 6.05], [9.44, 5.03, 5.09], [6.99, 3.05, 5.39], [3.06, 9.17, 8.03], [10.35, 9.97, 10.14], [10.3, 3.77, 2.68], [9.02, 9.76, 4.16], [4.23, 8.45, 2.17], [3.74, 6.51, 6.54], [7.98, 2.05, 2.88], [5.29, 10.07, 10.16], [1.63, 3.4, 0.22], [0.46, 5.77, 0.62], [8.63, 5.92, 1.76], [0.44, 10.15, 5.66], [7.1, 1.73, 8.47], [2.35, 9.97, 0.23], [2.49, 5.33, 8.79], [2.76, 1.34, 6.04], [1.72, 4.79, 4.65], [10.25, 6.77, 3.59], [0.53, 6.21, 6.98], [2.02, 7.2, 4.68], [6.43, 5.89, 5.88], [4.33, 0.6, 1.93], [9.22, 7.63, 9.83], [0.09, 0.88, 2.21], [5.16, 9.01, 4.86], [2.83, 5.82, 1.71], [8.07, 3.9, 7.27], [7.1, 7.54, 3.47], [9.37, 1.32, 6.83], [6.19, 2.26, 0.63], [1.48, 0.65, 8.08], [7.26, 4.2, 10.04], [7.52, 4.77, 3.61], [5.0, 0.28, 7.39], [5.08, 4.9, 8.36], [7.4, 8.34, 6.05], [1.32, 3.31, 6.96], [1.47, 9.58, 3.15], [4.0, 4.19, 5.7], [1.01, 7.96, 1.43], [5.41, 3.33, 2.74], [4.62, 6.41, 3.95], [5.73, 5.78, 1.48], [9.97, 4.65, 8.93], [1.32, 7.68, 9.07], [2.71, 2.99, 2.83], [9.72, 8.71, 7.39], [4.16, 3.9, 0.36], [8.82, 8.67, 1.55], [9.28, 2.79, 0.39], [7.51, 9.3, 8.66], [5.42, 7.69, 8.13]], "Ta": [[8.95, 9.86, 6.15], [3.6, 7.4, 8.28]]}}, "density": {"method": "The volume that VASP's r²SCAN+rVV10 gave after the learned potential's quench.", "known_error": "It was 4% from the measured density (root mean square) in 45 oxide glasses and dense films.", "g_per_cm3": 3.52}, "thermal_conductivity": {"method": "Calculated by the harmonic theory of Allen and Feldman, in r²SCAN+rVV10 without spin, by our plane-wave PAW DFT code. That relaxed the cell's atoms again at its volume, to 0.003 eV/Å, and found its force constants by perturbation theory, at 500 eV and Γ. They were interpolated to 4×4×4 wavevectors, with the long-ranged forces of the Born charges. A mode's diffusivity sums its couplings to the others by the heat flux, and we gave that sum's delta function a Gaussian's standard deviation of 1.5 meV, which is four spacings of the lower half of the modes. The modes have Bose–Einstein statistics, and the structure is frozen at every temperature. Anharmonicity, the long free paths of sound waves, any electrons' heat and a film's interfaces are left out.", "known_error": "It usually reads low, and it failed its check on films. For about 55 bulk oxide glasses at room temperature, it gave a median 0.8 of the measured value, and 0.65 to 1.1 for eight in ten. About a quarter of those were measured as diffusivities, which we multiplied by our own heat capacities. For 19 oxide and nitride films the median was 0.8 too, but that range was 0.5 to 1.6, and it predicted the changes between one laboratory's films no better than assuming none. In–Zn and In–Ga–Zn oxides read 0.45 to 0.75, and no oxide of Hf or Zr could be checked. Other temperatures are nearly unchecked, and the cold values can be much lower still, as Si₃N₄'s was at 100 K.", "at_300_k_w_per_m_k": 1.33, "along_x_y_and_z_at_300_k_w_per_m_k": [1.29, 1.33, 1.37], "by_temperature_w_per_m_k": {"100 K": 0.482, "150 K": 0.782, "200 K": 1.02, "250 K": 1.2, "300 K": 1.33, "400 K": 1.5, "500 K": 1.6, "600 K": 1.66}}, "dielectric_response": {"method": "Perturbation theory in r²SCAN+rVV10 by our DFT code, on a shifted 2×2×2 mesh, with the ions' part from the harmonic modes at Γ. One soft mode can dominate that part in a cell.", "known_error": "These weren't themselves checked against measurements. In 356 oxide cells both constants were a median 2% above those of a method in VASP, whose static constant erred by about 25% against measured oxides. That one was 1.6 to 1.8 times too high for five of nine films with much La or Zr, and only 0.4 to 0.6 of the four highest measured constants, those of Nb₂O₅, SrTa₂O₆, LaLuO₃ and a bismuth borate.", "electronic_dielectric_constant": 2.9, "static_dielectric_constant": 9.1, "mean_born_charges_e": {"Al": 2.78, "O": -1.86, "Ta": 4.97}}, "run_times": ["r²SCAN+rVV10 relaxation, perturbation theory with a field and Allen–Feldman sums in our DFT code (102 atoms): 346 s on 16 vCPUs (AMD EPYC)."]}